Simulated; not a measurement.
{"formula": "Fe21O23", "space_group": "P1", "property": "a calculation that gave no result", "of": {"calculation": "a swap", "settings": {"elements": "electronegative"}}, "method": {"name": "a swap, for the crystal as relaxed in r²SCAN+U (U = 2.5 eV on Fe)", "program": "dft"}, "notes": ["The remaining notes are on the crystal's structure and ground state.", "In our tests on oxides, the gap in r²SCAN with a U missed measured ones by 0.5 eV on average, and was about as often too wide as too narrow.", "r²SCAN+U can choose the wrong magnetic order, or give one to a crystal that really has none."], "caution": "The crystal's structure or ground state is in some doubt; see the notes after the results.", "structure": {"cell": {"a": 6.864, "b": 8.032, "c": 9.658, "alpha": 82.28, "beta": 73.12, "gamma": 64.49}, "sites": [["Fe", "1a", 0, 0, 0], ["Fe", "1a", 0.0155, 0.4384, 0.3542], ["Fe", "1a", 0.0649, 0.8788, 0.7088], ["Fe", "1a", 0.1023, 0.313, 0.0538], ["Fe", "1a", 0.1659, 0.7366, 0.4001], ["Fe", "1a", 0.2531, 0.614, 0.0988], ["Fe", "1a", 0.2871, 0.0572, 0.4436], ["Fe", "1a", 0.3349, 0.4763, 0.7893], ["Fe", "1a", 0.3858, 0.9031, 0.1414], ["Fe", "1a", 0.4134, 0.3567, 0.4825], ["Fe", "1a", 0.4573, 0.8024, 0.8232], ["Fe", "1a", 0.5124, 0.2205, 0.1805], ["Fe", "1a", 0.5509, 0.6487, 0.521], ["Fe", "1a", 0.5763, 0.0978, 0.8763], ["Fe", "1a", 0.6688, 0.9648, 0.578], ["Fe", "1a", 0.7313, 0.3953, 0.9245], ["Fe", "1a", 0.7691, 0.8174, 0.2716], ["Fe", "1a", 0.8183, 0.2624, 0.6243], ["Fe", "1a", 0.8396, 0.7085, 0.9725], ["Fe", "1a", 0.8886, 0.1375, 0.3132], ["Fe", "1a", 0.9445, 0.5591, 0.6688], ["O", "1a", 0.0172, 0.4527, 0.8796], ["O", "1a", 0.085, 0.8549, 0.2008], ["O", "1a", 0.1092, 0.2974, 0.5459], ["O", "1a", 0.1572, 0.7469, 0.9077], ["O", "1a", 0.2003, 0.1783, 0.2454], ["O", "1a", 0.2334, 0.6046, 0.6063], ["O", "1a", 0.2999, 0.0546, 0.9607], ["O", "1a", 0.3192, 0.4707, 0.289], ["O", "1a", 0.3741, 0.8965, 0.6298], ["O", "1a", 0.3991, 0.3654, 0.9892], ["O", "1a", 0.4297, 0.8124, 0.343], ["O", "1a", 0.5364, 0.2215, 0.6631], ["O", "1a", 0.5328, 0.6556, 0.0098], ["O", "1a", 0.5761, 0.0904, 0.3814], ["O", "1a", 0.6566, 0.5164, 0.7178], ["O", "1a", 0.6848, 0.9564, 0.0852], ["O", "1a", 0.7312, 0.3934, 0.4371], ["O", "1a", 0.775, 0.8331, 0.7667], ["O", "1a", 0.8426, 0.2391, 0.1129], ["O", "1a", 0.8566, 0.7159, 0.4622], ["O", "1a", 0.8591, 0.146, 0.8178], ["O", "1a", 0.9768, 0.5602, 0.1512], ["O", "1a", 0.9888, 0.02, 0.5041]], "relaxed_in": "r²SCAN+U (U = 2.5 eV on Fe)", "starting_structure": "a calculated one from the Materials Project"}, "ground_state": {"method": "r²SCAN+U", "program": "dft", "energy_above_hull_meV_per_atom": 42, "magnetic_order": "antiferromagnetic"}, "notes_on_the_results": {"notes": ["It was stopped before it finished.", "The remaining notes are on the crystal's structure and ground state.", "The lowest calculated mixture of competing phases rests on the fitted energy of Fe, with which that metal's compounds are usually off by 0.1 eV for each of its atoms, and seldom by over 0.3. Alloys and other metal-rich compounds of Fe are left out in r²SCAN+U, and one of them might lower the mixture."]}, "run_times": {"this_calculation": ["Choice of a supercell: 2 s on 16 vCPUs (AMD EPYC).", "The learned potential PET-OMat, relaxations of a supercell with an antisite pair (264 atoms, 586 defect positions): 95 min on 16 vCPUs (AMD EPYC).", "r²SCAN+U relaxation in a fixed cell, 94 runs (264 atoms, 4 k-points, spin-polarised): from 30 min (7 steps) to 4.8 h (37 steps) on 32 vCPUs, summing to 215 h.", "r²SCAN+U relaxation in a fixed cell, 42 runs (264 atoms, 4 k-points, spin-polarised): from 62 min (9 steps) to 6.6 h (48 steps) on 16 vCPUs, summing to 136 h.", "r²SCAN+U relaxation in a fixed cell, out of memory, 44 runs (264 atoms, 4 k-points, spin-polarised): 30 s to 2.6 min each on 32 vCPUs, summing to 57 min.", "r²SCAN+U relaxation in a fixed cell, unconverged, 10 runs (264 atoms, 4 k-points, spin-polarised): from 2.0 h (61 steps) to 4.8 h (65 steps) on 32 vCPUs, summing to 30 h.", "r²SCAN+U relaxation in a fixed cell, unconverged, 8 runs (264 atoms, 4 k-points, spin-polarised): from 4.0 h (60 steps) to 9.3 h (62 steps) on 16 vCPUs, summing to 49 h.", "r²SCAN+U relaxation in a fixed cell, with its SCF unconverged, 25 runs (264 atoms, 4 k-points, spin-polarised): 50 min to 4.8 h each on 32 vCPUs, summing to 55 h.", "r²SCAN+U relaxation in a fixed cell, unfinished, 8 runs (264 atoms, 4 k-points, spin-polarised): 5.0 h each on 32 vCPUs (Intel Xeon), summing to 40 h.", "r²SCAN+U relaxation in a fixed cell, unfinished (264 atoms, 4 k-points, spin-polarised): 9.5 h on 16 vCPUs (Intel Xeon).", "r²SCAN+U single point, with its SCF unconverged, 92 runs (264 atoms, 4 k-points, spin-polarised): 54 min to 4.6 h each on 32 vCPUs, summing to 230 h.", "r²SCAN+U single point, 27 runs (264 atoms, 4 k-points, spin-polarised): 25 min to 1.8 h each on 16 vCPUs, summing to 24 h.", "r²SCAN+U single point, 24 runs (264 atoms, 4 k-points, spin-polarised): 16 to 54 min each on 32 vCPUs, summing to 13 h.", "r²SCAN+U single point, out of memory, 50 runs (264 atoms, 4 k-points, spin-polarised): 23 s to 1.8 min each on 32 vCPUs, summing to 35 min.", "r²SCAN+U single point (88 atoms, 12 k-points, spin-polarised): 4.2 min on 4 vCPUs (Intel Xeon 6975P-C).", "Together these used 22242 vCPU-hours."]}}